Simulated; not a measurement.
{"formula": "ScNiRhAu", "space_group": "Pmmm", "property": "orbital make-up of the electronic states", "method": {"name": "r²SCAN, with Löwdin's projections of the states", "program": "our DFT code", "known_error": "In our tests on 61 crystals, our DFT code and VASP agreed within 0.05 eV on a centre and 1 point on a share nine times in ten, but another choice of orbitals often changes a share by 10 to 60% of itself, and typically moves a centre by 0.1 eV, or by 0.3 for an early metal's d and 0.7 for a metal's p."}, "notes": ["Our DFT code projects the states on free atoms' orbitals, made orthogonal by Löwdin's method, and our own script averages over energy, so counts and shares are approximate.", "A shell's centre is the mean energy of the middle 80% of its filled states, over all its element's atoms, and its marks are the means around their 10% and 90% points. Its count includes its share of the bonds, so a formally empty shell has one too.", "Energies are from the Fermi level, and states are counted down to −12 eV, or −17 for Sc 3d. A shell may have gaps between its marks, so its centre is a mean and needn't be a level. Weight in a distant band can pull a mark far out, and the centre too.", "Densities of states are of both spins, and are converged to about 5%, except beside narrow peaks and in dips. Those at the Fermi level are averaged over about 0.1 eV, so beside a steep edge they take in its tail.", "The rest of the states lies in shells that aren't named, such as most elements' outer s, or in no orbital, as between the atoms. Most metals' empty p shells aren't projected on, so their neighbours' counts and shares take in part of that weight.", "The d shell of Sc is wide enough to take in part of the neighbours' states, so its weight in the filled states and at the Fermi level can be too high.", "These states are calculated without spin–orbit coupling, which would split Au 5d.", "The remaining notes are on the crystal's structure and ground state.", "r²SCAN can give a metal moments that are too large, or that the real one lacks, and can choose the wrong order."], "structure": {"cell": {"a": 3.779, "b": 3.829, "c": 4.12}, "sites": [["Sc", "1a", 0, 0, 0], ["Ni", "1d", 0.5, 0, 0.5], ["Rh", "1f", 0.5, 0.5, 0], ["Au", "1g", 0, 0.5, 0.5]], "relaxed_in": "r²SCAN", "starting_structure": "a calculated one from the Alexandria database"}, "values": {"filled_shells": {"Sc 3d": {"electrons_per_atom": 1.9, "centre_eV": -2.6, "lower_mark_eV": -5.7, "upper_mark_eV": -0.5}, "Ni 3d": {"electrons_per_atom": 8.8, "centre_eV": -1.5, "lower_mark_eV": -3.1, "upper_mark_eV": -0.6}, "Rh 4d": {"electrons_per_atom": 8.5, "centre_eV": -2.19, "lower_mark_eV": -4.6, "upper_mark_eV": -0.7}, "Au 5d": {"electrons_per_atom": 9.5, "centre_eV": -5.21, "lower_mark_eV": -6.0, "upper_mark_eV": -2.9}}, "states_at_the_fermi_level_per_eV_per_atom": 0.75, "mean_states_per_eV_per_atom_in_ranges_from_the_fermi_level": {"−1.5 to 0 eV": 1.46, "−0.3 to 0 eV": 0.77, "0 to 0.3 eV": 0.57, "0 to 1.5 eV": 0.26}, "shares_at_the_fermi_level_percent": {"Ni 3d": 43, "Rh 4d": 26, "Sc 3d": 9, "Au 5d": 7, "the rest": 14}, "states_at_the_fermi_level_per_eV_per_atom_of_its_element": {"Sc 3d": 0.28, "Ni 3d": 1.29, "Rh 4d": 0.79, "Au 5d": 0.21}}, "ground_state": {"method": "r²SCAN", "program": "our DFT code", "energy_above_hull_meV_per_atom": 23, "magnetic_order": "ferromagnetic"}, "repeats": [{"of": "the analysis of the shells", "report": ["Our own script projected VASP's r²SCAN states of our DFT code's structure on free atoms' orbitals, made orthogonal by Löwdin's method, so counts and shares are approximate.", "Filled states per atom, of the shells that this analysis covers, with their centre, and in brackets their mean energies around the 10% and the 90% mark: Sc 3d, 1.9 electrons at −2.60 eV (−5.70 to −0.54); Ni 3d, 8.8 electrons at −1.50 eV (−3.08 to −0.59); Rh 4d, 8.5 electrons at −2.19 eV (−4.54 to −0.74); Au 5d, 9.6 electrons at −5.25 eV (−5.97 to −2.98).", "Energies are from the Fermi level, and states are counted down to −12 eV, or −17 for Sc 3d. A shell may have gaps between its marks, and a little weight in a distant band can pull either one far out. The d shell of Sc is wide enough to take in part of its neighbours' states, so its count can be too high."]}, {"of": "the analysis of the Fermi level", "report": ["Our own script projected VASP's r²SCAN states of our DFT code's structure on free atoms' orbitals, made orthogonal by Löwdin's method, so counts and shares are approximate.", "States at the Fermi level, per eV and per atom of each element: Sc 3d 0.274, Ni 3d 1.304, Rh 4d 0.787 and Au 5d 0.202. So the states there are 9% Sc 3d, 44% Ni 3d, 26% Rh 4d, 7% Au 5d and 14% in other orbitals. The d shell of Sc is wide enough to take in part of its neighbours' states, so its share can be too high.", "All the states, of both spins, per eV and atom: 0.747 at the Fermi level. Below it they average 0.764 over 0.3 eV and 1.450 over 1.5 eV, and above it 0.572 and 0.261.", "Within 1.5 eV of the Fermi level, and averaged over about 0.1 eV, that density is highest (2.18) at the lower end of that range. It is lowest (0.086) at +0.75 eV."]}], "notes_on_the_results": {"notes": ["Within 1.5 eV of the Fermi level the density of states, per eV and atom and averaged over about 0.1 eV, is highest (2.21) at the lower end of that range. Within 1.5 eV of the Fermi level it is lowest (0.086) at +0.75 eV."]}, "run_times": {"this_property": ["Our DFT code, r²SCAN single point with density of states (4 atoms, 9×9×9 k-mesh, 4,624-point k-mesh for the density of states, spin-polarised): 41 s on 16 vCPUs (Intel Xeon)."]}}